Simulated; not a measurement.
{"conductor": "CoSi2 (fluorite)", "boundary": "Σ17 (223)[1-10] symmetric tilt boundary", "disorientation_deg": 61.9, "series": ["The resistance of grain boundaries in CoSi2 (fluorite): symmetric tilt about [1-10]", "The resistance of the Σ17 (223)[1-10] symmetric tilt boundary in cubic conductors"], "method": "Landauer transmission at zero bias between two semi-infinite perfect crystals, from plane-wave PAW DFT in our DFT code, in r²SCAN, PBEsol and LAK (the meta-GGA of Lebeda, Aschebrock and Kümmel), all on one structure. The junction's potential comes from a slab of 258 atoms, with about 15 Å or more of each crystal, k-points that span 38 Å or more, a Gaussian smearing of 0.1 eV and no search for lower electronic states. The program then solved that slab again with Fermi–Dirac occupations at 300 K, on k-points that it chose for an error of 1% in the resistance (72 inequivalent ones in r²SCAN, where the table of runs counts the first run's). Each crystal's potential comes from a bulk run of its own. The plane waves fade out smoothly around 510 eV in r²SCAN, 390 eV in PBEsol and 570 eV in LAK. The conductance per area, G, is averaged over the electrons' energies at 300 K, with the atoms at rest, and is summed over 225 inequivalent k-points in r²SCAN, which the program refined. With G₁ and G₂ the perfect crystals' ballistic conductances, the specific resistance is 1/G − (1/G₁ + 1/G₂)/2, a formula that takes the arriving electrons' directions to be randomised. 1 fΩ m² is 10⁻¹⁵ Ω m².", "structure_found_by": "The clean boundary is flat, ordered and at 0 K. 3,742 trials on interatomic potentials, ranked by the learned potential PET-MAD, proposed its forms, at the crystal's own composition. r²SCAN relaxed the best in a periodic bicrystal, whose boundaries are about 13 Å apart, and this is the lowest that ended soundly, or the simplest that ties with it. It was then set between two perfect crystals at r²SCAN's lattice, which were held at the offset of that bicrystal's grains, and r²SCAN relaxed the 25 Å between them again, in a slab with about 7 Å or more of each.", "tests": "On 15 ordered grain boundaries in 11 conductors, 25 Å of each crystal in the slab changed the resistance by at most 0.5%. Relaxing a region about 10 Å thicker around each of those boundaries changed its resistance by at most 2%. As a second code, SIESTA with TBtrans repeated 200 of our smaller ordered boundaries in PBEsol, on the same structures and by the same formula. Of those, 95 had a guest, and 183 were drawn at random. It gave no result on 2 more. Our DFT code's whole resistance differed from SIESTA's by a median 1.3%, and by at most 20%.", "lab_check": "We found no usable measurement of the resistance of a boundary or fault in such a compound. On elemental metals' clean boundaries this method missed its lab check, as in earlier studies, since real polycrystals resisted up to several times as much.", "doubts": ["Some of these results are doubtful; see the notes after them."], "results": {"r²SCAN": {"specific_resistance_fOhm_m2": 2.7, "conductance_per_fOhm_m2": 0.2548, "perfect_crystal's_ballistic_conductance_per_fOhm_m2": 0.819, "percent_of_channels_reflected": 68.9, "program's_estimate_of_the_k_sum's_error_in_the_conductance_percent": 0.8}, "PBEsol": {"specific_resistance_fOhm_m2": 2.6, "conductance_per_fOhm_m2": 0.2625, "perfect_crystal's_ballistic_conductance_per_fOhm_m2": 0.826, "percent_of_channels_reflected": 68.2, "program's_estimate_of_the_k_sum's_error_in_the_conductance_percent": 0.8}, "LAK": {"specific_resistance_fOhm_m2": 2.81, "conductance_per_fOhm_m2": 0.2474, "perfect_crystal's_ballistic_conductance_per_fOhm_m2": 0.813, "percent_of_channels_reflected": 69.6, "program's_estimate_of_the_k_sum's_error_in_the_conductance_percent": 0.8}}, "range_across_methods_as_percent_of_their_mean": 7.9, "resistivity_that_one_such_boundary_across_a_line_every_10_nm_would_add_uOhm_cm": {"r²SCAN": 27.0, "PBEsol": 26.0, "LAK": 28.1}, "copper_calculated_likewise": {"boundary": "Σ5 (210)[001] symmetric tilt boundary", "specific_resistance_fOhm_m2": {"r²SCAN": 0.142, "PBEsol": 0.14, "LAK": 0.146}, "this_boundary's_over_that": {"r²SCAN": 19, "PBEsol": 19, "LAK": 19}}, "the_boundary": {"about": "In r²SCAN, for the clean boundary in the periodic bicrystal. A bond joins unlike atoms within 2.88 Å. An atom is disturbed if its neighbours lie, as a root mean square, over a tenth of the shortest bond from their places in either grain. The grains are distorted even in their middles, so the bicrystal's two boundaries interact. ", "lattice_constants_A": [5.316, 5.316, 5.316], "energy_J_m2": 1.354, "excess_volume_A3_per_A2": 0.14, "repeat's_area_A2": 58.2, "the_boundary's_plane_is": "no mirror or glide plane", "disturbed_atoms_per_nm2": 77.3, "net_bonds_missing_per_nm2": 0.0, "shortest_distances_A": {"bicrystal": {"Co–Co": 2.38, "Co–Si": 2.2, "Si–Si": 2.3}, "bulk": {"Co–Co": 3.76, "Co–Si": 2.3, "Si–Si": 2.66}}}, "its_electrons": {"method": "r²SCAN", "percent_reflected_at_0.15_eV_below_the_Fermi_level_at_it_and_0.15_eV_above": [68, 69, 70], "least_and_most_Bader_charge_e": {"between_the_crystals": {"Si": [0.15, 0.67], "Co": [-1.28, -0.47]}, "in_the_lower_crystal": {"Co": -1.16, "Si": 0.57}}}, "structure": {"repeat_in_the_plane_A": [[3.7587, 0.0, 0.0], [0.0, 15.4973, 0.0]], "lower_crystal": {"fills_the_heights_below_A": 0.443, "vectors_A": [[-3.7587, 0.0, 0.0], [0.0, -15.4973, 0.0], [1.8793, -3.1906, 0.6446]], "atoms_A": [["Co", 0.94, 9.21, 4.149], ["Si", 0.94, 9.666, 6.406], ["Si", 0.94, 10.578, 10.918]]}, "atoms_between_A": [["Si", 0.94, 15.137, 0.622], ["Si", 2.819, 7.396, 0.596], ["Co", 2.819, 9.671, 0.923], ["Si", 2.819, 11.949, 1.246], ["Si", 0.94, 4.179, 1.257], ["Co", 0.94, 6.472, 1.542], ["Si", 0.94, 8.753, 1.88], ["Si", 2.819, 0.985, 1.918], ["Co", 2.819, 3.259, 2.226], ["Si", 2.819, 5.544, 2.473], ["Si", 0.94, 13.318, 2.539], ["Co", 0.94, 0.078, 2.906], ["Si", 0.94, 2.357, 3.218], ["Si", 2.819, 10.139, 3.174], ["Co", 2.819, 12.422, 3.503], ["Si", 2.819, 14.695, 3.913], ["Si", 0.94, 6.943, 3.781], ["Co", 0.94, 9.218, 4.141], ["Si", 0.94, 11.498, 4.447], ["Si", 2.819, 3.703, 4.485], ["Co", 2.819, 6.01, 4.694], ["Si", 2.819, 8.31, 5.093], ["Si", 0.94, 0.52, 5.181], ["Co", 0.94, 2.788, 5.498], ["Si", 0.94, 5.093, 5.651], ["Si", 2.819, 12.889, 5.765], ["Co", 2.819, 15.153, 6.227], ["Si", 2.819, 1.913, 6.533], ["Si", 0.94, 9.678, 6.39], ["Co", 0.94, 11.965, 6.681], ["Si", 2.819, 6.521, 6.893], ["Si", 0.94, 14.232, 7.2], ["Co", 2.819, 8.751, 7.401], ["Si", 2.819, 11.058, 7.648], ["Si", 0.94, 3.251, 7.727], ["Co", 0.94, 5.632, 7.849], ["Si", 0.94, 7.863, 8.343], ["Si", 2.819, 0.058, 8.512], ["Si", 2.819, 4.696, 8.636], ["Si", 0.94, 12.361, 8.932], ["Co", 2.819, 2.432, 8.894], ["Co", 0.94, 14.584, 9.557], ["Si", 2.819, 9.2, 9.596], ["Co", 2.819, 11.461, 9.854], ["Si", 0.94, 1.359, 9.848], ["Si", 0.94, 5.923, 10.059], ["Si", 2.819, 13.652, 10.673], ["Co", 2.819, 4.728, 10.84], ["Co", 0.94, 8.303, 10.992], ["Si", 0.94, 10.712, 11.043], ["Si", 2.819, 2.484, 11.168], ["Si", 2.819, 7.027, 11.32], ["Si", 0.94, 15.027, 11.841], ["Si", 0.94, 4.083, 12.003], ["Co", 2.819, 11.659, 12.22], ["Co", 0.94, 1.778, 12.234], ["Si", 2.819, 9.37, 12.374], ["Si", 2.819, 5.422, 12.969], ["Co", 2.819, 14.14, 12.995], ["Si", 0.94, 12.406, 13.203], ["Si", 2.819, 0.899, 13.317], ["Si", 0.94, 7.681, 13.496], ["Co", 0.94, 5.297, 14.138], ["Si", 0.94, 2.91, 14.134], ["Si", 2.819, 11.02, 14.415], ["Co", 2.819, 8.693, 14.509], ["Si", 0.94, 14.147, 14.871], ["Si", 2.819, 6.524, 15.097], ["Si", 0.94, 9.579, 15.427], ["Co", 0.94, 11.859, 15.484], ["Si", 2.819, 2.032, 15.565], ["Co", 2.819, 15.224, 15.548], ["Si", 2.819, 12.97, 16.284], ["Co", 0.94, 3.051, 16.356], ["Si", 0.94, 5.355, 16.418], ["Si", 2.819, 8.511, 16.859], ["Si", 0.94, 0.679, 16.708], ["Co", 2.819, 6.267, 17.318], ["Si", 2.819, 3.941, 17.489], ["Co", 0.94, 9.553, 17.72], ["Si", 0.94, 11.822, 17.723], ["Si", 2.819, 14.932, 17.996], ["Si", 0.94, 7.242, 18.205], ["Co", 2.819, 12.721, 18.561], ["Si", 2.819, 10.4, 18.81], ["Si", 0.94, 2.622, 18.718], ["Co", 0.94, 0.354, 18.966], ["Si", 2.819, 5.794, 19.526], ["Si", 0.94, 13.615, 19.509], ["Co", 2.819, 3.502, 19.717], ["Si", 2.819, 1.226, 20.033], ["Si", 0.94, 9.032, 20.061], ["Co", 0.94, 6.749, 20.433], ["Si", 0.94, 4.433, 20.719], ["Si", 2.819, 12.214, 20.783], ["Co", 2.819, 9.923, 21.04], ["Si", 2.819, 7.655, 21.399], ["Si", 0.94, 15.418, 21.305], ["Co", 0.94, 13.136, 21.739], ["Si", 0.94, 10.842, 22.026], ["Si", 2.819, 3.078, 21.988], ["Co", 2.819, 0.801, 22.303], ["Si", 2.819, 14.04, 22.682], ["Si", 0.94, 6.272, 22.68], ["Co", 0.94, 3.989, 22.977], ["Si", 0.94, 1.713, 23.289], ["Si", 2.819, 9.468, 23.304], ["Co", 2.819, 7.183, 23.643], ["Si", 2.819, 4.901, 23.946], ["Si", 0.94, 12.66, 23.98], ["Co", 0.94, 10.38, 24.276], ["Si", 0.94, 8.107, 24.594], ["Si", 2.819, 0.361, 24.584], ["Co", 2.819, 13.578, 24.932], ["Si", 2.819, 11.297, 25.242], ["Si", 0.94, 3.547, 25.243], ["Co", 0.94, 1.271, 25.558]], "upper_crystal": {"fills_the_heights_above_A": 25.727, "vectors_A": [[3.7587, 0.0, 0.0], [0.0, 15.4973, 0.0], [-1.8793, 3.1906, 0.6446]], "atoms_A": [["Co", 2.819, 6.287, 17.186], ["Si", 2.819, 5.831, 19.442], ["Si", 2.819, 4.92, 23.955]]}}, "notes_on_the_results": {"doubts": ["Its disturbed atoms lie in separate layers, or spread over more than 9 Å, so it may include a fault beside the named boundary, and its values are those of the whole.", "Few or none of the search's random starts led straight to this form, so a lower one may well exist.", "The bicrystal in which it was searched was distorted even in its grains' middles, so thicker grains may have another form.", "Most of that bicrystal's atoms fit neither grain, so this is a wide layer, whose form may depend on the cell."]}, "run_times": ["r²SCAN relaxation between two leads, in our DFT code (183 atoms): 18 s on one H200.", "r²SCAN transmission in our DFT code (258 atoms): 384 s on one H200.", "PBEsol transmission in our DFT code (258 atoms): 261 s on one H200.", "LAK transmission in our DFT code (258 atoms): 451 s on one H200."]}